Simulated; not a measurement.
{"formula": "LaY3Se6", "space_group": "P2_1/m", "property": "barrier to an ion's migration", "of": {"ion": "La", "charge": 3, "mechanism": "vacancy", "path": "the easiest"}, "method": {"name": "r²SCAN+rVV10 in a supercell, on paths from nudged elastic bands in the learned potential PET-MAD", "program": "The DFT code, with UPET 0.3.1 and ASE 3.30 for the paths", "known_error": ""}, "notes": ["The barrier is the least energy, above the lowest form of one isolated vacancy, at which the hops that were found join into an endless path. The energy to make the vacancy, its binding to other defects, and zero-point motion are left out.", "The supercell has 60 atoms and repeats every 11.6 Å, with the crystal's lattice held. The vacancy is made by removing La³⁺, against a uniform background charge, so no polaron goes with it. A real vacancy may take a lower charge than that.", "The potential's own figures and the size corrections come from structures that the learned potential PET-MAD relaxed and DFT didn't. The potential was trained on r²SCAN, and has no notion of charge.", "Each energy has its own size correction, for the strain between the defect and its periodic copies, which the potential finds in a cell of 240 atoms. By a sum over point charges, the charge's interaction with its copies makes the barrier too high by about 1.5 eV divided by the static permittivity, which wasn't calculated.", "The search follows a limited number of forms and hops, and can miss a lower path.", "Fixed settings of the search for hops, unless a run says otherwise: BFGS relaxes the defect's forms to 0.015 eV/Å or for 150 steps, whichever comes first. Each hop is first relaxed halfway along, in up to 5 of the roomiest ways past the atoms in between. Only hops that may bear on a barrier, and a few more, get a band, by one of those ways. Another way gets one only if its middle lies below that band's top, so a lower way can be missed. A band starts with 5 to 9 images between its ends, and has springs of 1 eV/Å² and the improved tangent. FIRE moves it to 0.3 eV/Å or for 25 steps, and then, with its top image climbing and looser limits for the others, to 0.04 eV/Å or for 80 steps. A band that passes a resting place is split there. A top image that hasn't settled is then moved on its own, by BFGS. A hop is given up if its ends relax to other places, if over 0.12 eV/Å is left on its top image, or if an atom jumps over 2.2 Å between images. In a larger cell BFGS relaxes each form and saddle to 0.01 eV/Å or for 110 steps, with a saddle kept from moving along its unstable mode, or along its band if none is found. It counts as lost there if its fastest atom's distance to one of its 4 nearest neighbours changes by over 0.3 Å. Any band still running 120 minutes into the search is stopped, and so is any relaxation at 180 minutes.", "Fixed settings of the denser bands in PET-MAD: up to 12 hops that still have no saddle, and may decide the easiest path or the barrier that was asked for, get such bands from two starts, and keep the lower. Those have 7 to 35 images between their ends, whatever number the run has set, and springs of 5 eV/Å². FIRE moves them whole for up to 250 steps, and only then do their top images climb, by BFGS. They are given up 220 minutes into the search, and in this potential the search's other two limits on time are 180 minutes longer than usual.", "Fixed settings of DFT's correction of a hop: it takes up to 10 quasi-Newton steps, which start from the potential's force constants and move no atom over 0.2 Å. They end once the next is predicted to change the energy by under 0.02 eV, or 0.06 after the last that is allowed, and that change is added. A saddle whose first forces reach 0.15 eV/Å (rms) is also tested by a step off it, if any step is left."], "caution": "The crystal's structure or ground state is in some doubt; see the notes after the results.", "structure": {"cell": {"a": 11.585, "b": 4.147, "c": 11.878, "beta": 109.15}, "sites": [["La", "2e", 0.0496, 0.25, 0.196], ["Y", "2e", 0.1597, 0.25, 0.5868], ["Y", "2e", 0.4422, 0.25, 0.3339], ["Y", "2e", 0.6799, 0.25, 1], ["Se", "2e", 0.1195, 0.25, 0.9646], ["Se", "2e", 0.3917, 0.25, 0.5567], ["Se", "2e", 0.4813, 0.25, 0.1141], ["Se", "2e", 0.7342, 0.25, 0.7712], ["Se", "2e", 0.8024, 0.25, 0.2501], ["Se", "2e", 0.9163, 0.25, 0.5931]], "relaxed_in": "r²SCAN+rVV10", "starting_structure": "a calculated one from the Alexandria database"}, "values": {"barrier_eV": 1.52, "path_crosses_the_crystal": "along b", "hops_calculated_in_DFT": [{"between": "two La sites", "length_Å": 4.15, "direction": "along b", "saddle_above_the_lowest_form_eV": 1.52}], "neighbours_of_the_moving_ion": {"at_the_limiting_saddle": "3 Se at 2.74 to 2.88 Å", "nearest_other_atom_there": "Se at 3.39 Å", "nearest_Se_there_had_they_not_moved": "2.00 to 2.61 Å", "nearest_Se_when_it_is_on_its_lattice_site": "8 at 3.05 to 3.18 Å"}, "size_correction_in_the_barrier_eV": -0.07, "by_the_learned_potential_alone": {"barrier_eV": 1.36, "energies_along_the_limiting_hop_without_size_correction_eV": [0.0, 0.33, 0.92, 1.31, 1.44, 1.3, 0.87, 0.3, 0.0], "limiting_hop_bows_by_Å": 0.3}}, "ground_state": {"method": "r²SCAN+rVV10", "program": "dft", "energy_above_hull_meV_per_atom": 0, "magnetic_order": "none"}, "notes_on_the_results": {"notes": ["On the potential's vacancy and saddle, r²SCAN+rVV10 found forces of 0.12 eV/Å (rms). Relaxing them in r²SCAN+rVV10 moved atoms by up to 0.08 Å. That took 1 step for the vacancy and 1 step for the saddle.", "Of 2 candidate hops, the potential has a finished band for 1. Those with no finished band include one of 4.88 Å, whose roughly relaxed middle lies at 3.17 eV.", "No barrier is given for all three directions, since La's sites don't join up in all three directions by hops of up to 6.3 Å, the longest that the search follows.", "In the supercell the potential has 1.44 eV for the saddle that limits its own easiest path, and on the same structures, with no atom moved, a second potential, PET-OMat, has 1.46 eV.", "The remaining notes are on the crystal's structure and ground state.", "At its size, the gap in r²SCAN+rVV10 is typically 20 to 40% too narrow, by our tests, and can be under half the real one."]}, "run_times": {"this_property": ["The learned potential PET-MAD, relaxations and nudged elastic bands for a vacancy's hops, then single points of the smaller cell in PET-OMat (59 atoms, at least 1 path, minima and saddles relaxed again with 239 atoms): 72 s on 16 vCPUs (AMD EPYC).", "The learned potential PET-MAD, finite-difference Hessian to precondition DFT's steps, 2 runs (59 atoms): 41 s each on 4 vCPUs (AMD EPYC).", "r²SCAN+rVV10 single point, 4 runs (59 atoms, 1 k-point, charged cell): 36 to 47 s each on 4 vCPUs (AMD EPYC), summing to 2.8 min.", "Together these used 36 vCPU-minutes."]}}